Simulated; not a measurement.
{"formula": "Ca2Ru2Si2C", "space_group": "C2/m", "property": "orbital make-up of the electronic states", "method": {"name": "r²SCAN, with Löwdin's projections of the states", "program": "our DFT code", "known_error": "In our tests on 61 crystals, our DFT code and VASP agreed within 0.05 eV on a centre and 1 point on a share nine times in ten, but another choice of orbitals often changes a share by 10 to 60% of itself, and typically moves a centre by 0.1 eV, or by 0.3 for an early metal's d and 0.7 for a metal's p."}, "notes": ["Our DFT code projects the states on free atoms' orbitals, made orthogonal by Löwdin's method, and our own script averages over energy, so counts and shares are approximate.", "A shell's centre is the mean energy of the middle 80% of its filled states, over all its element's atoms, and its marks are the means around their 10% and 90% points. Its count includes its share of the bonds, so a formally empty shell has one too.", "Energies are from the Fermi level, and states are counted down to −12 eV, or −17 for Si 3p and C 2p. A shell may have gaps between its marks, so its centre is a mean and needn't be a level. Weight in a distant band can pull a mark far out, and the centre too.", "Densities of states are of both spins, and are converged to about 5%, except beside narrow peaks and in dips. Those at the Fermi level are averaged over about 0.1 eV, so beside a steep edge they take in its tail.", "The rest of the states lies in shells that aren't named, such as most elements' outer s, or in no orbital, as between the atoms. Most metals' empty p shells aren't projected on, so their neighbours' counts and shares take in part of that weight.", "The empty d shell of Ca is projected on for the shares, and not for the counts.", "The d shell of Ca is wide enough to take in part of the neighbours' states, so its weight at the Fermi level can be too high."], "structure": {"cell": {"a": 10.929, "b": 4.084, "c": 7.118, "beta": 130.2}, "sites": [["Ca", "4i", 0.4322, 0, 0.163], ["Ru", "4i", 0.2017, 0, 0.3105], ["Si", "4i", 0.1549, 0, 0.5961], ["C", "2a", 0, 0, 0]], "relaxed_in": "r²SCAN", "starting_structure": "a calculated one from the Alexandria database"}, "values": {"filled_shells": {"Ru 4d": {"electrons_per_atom": 7.5, "centre_eV": -3.1, "lower_mark_eV": -5.8, "upper_mark_eV": -1.0}, "Si 3p": {"electrons_per_atom": 3.1, "centre_eV": -3.08, "lower_mark_eV": -5.4, "upper_mark_eV": -0.9}, "C 2p": {"electrons_per_atom": 3.2, "centre_eV": -4.16, "lower_mark_eV": -5.3, "upper_mark_eV": -1.6}}, "states_at_the_fermi_level_per_eV_per_atom": 0.35, "mean_states_per_eV_per_atom_in_ranges_from_the_fermi_level": {"−1.5 to 0 eV": 0.46, "−0.3 to 0 eV": 0.4, "0 to 0.3 eV": 0.27, "0 to 1.5 eV": 0.35}, "shares_at_the_fermi_level_percent": {"Ru 4d": 38, "Ca 3d": 22, "Si 3p": 20, "C 2p": 7, "the rest": 13}, "states_at_the_fermi_level_per_eV_per_atom_of_its_element": {"Ca 3d": 0.28, "Ru 4d": 0.47, "Si 3p": 0.24, "C 2p": 0.18}}, "ground_state": {"method": "r²SCAN", "program": "our DFT code", "energy_above_hull_meV_per_atom": 24, "magnetic_order": "none"}, "notes_on_the_results": {"notes": ["Within 1.5 eV of the Fermi level the density of states, per eV and atom and averaged over about 0.1 eV, is highest (0.77) at the lower end of that range. Within 1.5 eV of the Fermi level it is lowest (0.24) at +0.25 eV."]}, "run_times": {"this_property": ["Our DFT code, r²SCAN single point with density of states, 2 runs (7 atoms, 10×10×10 k-mesh, 19×19×19 k-mesh for the density of states): 45 to 46 s each on 16 vCPUs (AMD EPYC).", "Of these, the runs added for the analysis of the shells (methods run: r²SCAN) used 12 vCPU-minutes.", "Of these, the runs added for the analysis of the Fermi level (methods run: r²SCAN) used 12 vCPU-minutes.", "A calculation may also rest on runs that weren't added for it."]}}